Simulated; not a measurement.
{"formula": "SnSe2", "space_group": "P-3m1", "property": "point defect", "of": {"defect": "Se on Sn's site"}, "method": {"name": "DD-RSH-CAM supercell at one k-point, with the atoms held where r²SCAN+rVV10 left them after a search in PBEsol, and corrected for its size", "program": "VASP 6.6.1, with our DFT code for the band gap and the permittivities, and pydefect 0.10.1 for the correction", "known_error": "This sort of defect wasn't checked systematically, but donors' levels deeper than 0.1 eV were 0.4 eV from measured ones on average, and anion vacancies' 0.2 eV."}, "notes": ["Charges from +2 to 0 were calculated, in a supercell of 54 atoms whose images lie 11.5 Å apart. There, at one mean-value k-point, away from Γ, VASP relaxed eight defect structures with PBEsol, and then, with r²SCAN+rVV10, the best at each charge that the defect held. A relaxation stops, often at its first step in the second functional, once it is predicted to gain under 4 meV more in the first or 8 meV in the second, and that gain is counted. One that runs out of steps may have up to 50 meV left. The size correction (after Kumagai and Oba) uses a static permittivity of 8 to 21 by axis.", "Only the nearest neighbours are listed, so longer bonds may be left out."], "caution": "Some of these results are doubtful; see the notes after them.", "values": {"host_band_gap_eV": 1.45, "stable_charges": [0], "further_charges_may_be_stable": true, "transition_levels": []}, "structure": {"cell": {"a": 3.825, "c": 6.232}, "sites": [["Sn", "1a", 0, 0, 0], ["Se", "2d", "1/3", "2/3", 0.2529]], "relaxed_in": "r²SCAN+rVV10", "starting_structure": "a measured one from the Crystallography Open Database"}, "ground_state": {"method": "r²SCAN+rVV10", "program": "our DFT code", "energy_above_hull_meV_per_atom": 0, "magnetic_order": "none"}, "notes_on_the_results": {"notes": ["VASP then ran DD-RSH-CAM on one of the defect's structures and on the perfect cell, with the atoms held. Those are the states that were stable in r²SCAN or might become so, and the hybrid hasn't tested any other charge. The valence-band top is the perfect cell's highest level, moved by r²SCAN's step from its k-point to the true top, and the gap of 1.4 eV is DD-RSH-CAM's by our DFT code. These values leave out spin–orbit coupling, which narrows the ground state's gap by 0.03 eV. DD-RSH-CAM's share of exact exchange falls from 100% at short range to 11% at long range, which is the inverse of the crystal's electronic permittivity, and is half way between at 0.4 Å.", "The defect is neutral at every Fermi level, with no level found in the gap. No positive state was found to be stable in the gap. No negative state was found to be stable in the gap.", "Counting from the valence-band top, the study from r²SCAN+rVV10's energies, in HSE06's gap of 1.3 eV, has no level in the gap.", "At a charge of 0, it has 6 Se at 2.69 Å, where Sn had 6 Se at 2.71 Å.", "No run was made at a negative charge, since the search stops where PBEsol shows no level of the defect's own for more electrons, so such a state isn't ruled out.", "The remaining notes are on the crystal's structure and ground state.", "At its size, the gap in r²SCAN+rVV10 is typically 20 to 40% too narrow, by our tests, and can be under half the real one."]}, "run_times": {"this_property": ["Our DFT code, r²SCAN DFPT permittivity and Born charges with their ground state (3 atoms, 320 k-points, 320-point k-mesh for the density and further k-points of its own for the field's response): 39 s on 4 vCPUs (Intel Xeon 6975P-C).", "Our DFT code, RPA@r²SCAN dielectric matrix at one q-point with its ground state (3 atoms, 9 k-points, 709 empty bands, 150 eV screening cutoff): 5 s on 4 vCPUs (AMD EPYC).", "Our DFT code, DD-RSH-CAM single point (3 atoms, 240 k-points): 29 s on 16 vCPUs (Intel Xeon).", "Our DFT code, DD-RSH-CAM's screened stand-in single point with band energies (3 atoms, 240 k-points, bands at 5 k-points): 48 s on 16 vCPUs (AMD EPYC).", "Our DFT code, r²SCAN single point, 2 runs (3 atoms): 4 s (144 k-points) and 5 s (576 k-points) on 4 vCPUs (AMD EPYC).", "Our DFT code, r²SCAN single point with band energies, 4 runs (3 atoms): from 4 s (320 k-points, bands at 36 k-points) to 6 s (320 k-points, bands at 192 k-points) on 4 vCPUs (AMD EPYC), summing to 19 s.", "Our DFT code, HSE06 single point with band energies (3 atoms, 240 k-points, bands at 5 k-points): 42 s on 16 vCPUs (AMD EPYC).", "Our DFT code, r²SCAN DFPT Γ-point phonons, permittivity and Born charges with their ground state (3 atoms, 320 k-points, 320-point k-mesh for the density and further k-points of its own for the field's response): 48 s on 4 vCPUs (AMD EPYC).", "pydefect, finite-size charge corrections, 3 runs: 2 s each on 4 vCPUs (AMD EPYC), summing to 6 s.", "Its runs, timed or not, include those on the perfect crystal, and the semilocal search for the defect's structures."]}}